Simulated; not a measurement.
{"series": "decomposition of an adsorbed fragment, as the crystal changes (reaction: Si₂H₅* → SiH₂* + SiH₃*; face: (001)-2×1; cover of the other sites: none; other atom's group: H; strain: that of growth on Si; at the two atoms of one dimer (Si–Si₂H₅ and Si–H))", "what_changes": "the crystal", "about": "These values are gathered from the members' own records, and the series may have further members that aren't given here. A pair of members is compared in the methods that have both. The methods disagree on it if two put it in opposite orders, each by more than any stated margin, and it's otherwise too close to tell if one is within that margin. Signs are counted likewise. A percentage is null where the mean size is within the margin. Agreement between methods doesn't show that they're right.", "quantities": [{"quantity": "the barrier from the lowest earlier minimum on the surface to the saddle, in eV"}, {"quantity": "the largest rise on the whole way from the reactants to the products, any desorption included, in eV"}, {"quantity": "the reaction energy, in eV", "methods_and_checks": ["Plane-wave PAW DFT on slabs in the DFT code, with no zero-point terms. A learned potential proposed the structures, r²SCAN+rVV10 converged them, and any other method is a single point on those. This sort of step missed our check against measurements. Against a barrier that we estimated from the measured lifetime of SiH₃ on Si(001) and an assumed prefactor, with zero-point terms added and the lowest of our mechanisms, r²SCAN+rVV10 was 0.34 eV too low (36% of its size). On the same structures the error was 0.34 eV (37%) in HSE06-D3(BJ), 0.53 eV (56%) in rev-vdW-DF2, 0.40 eV (43%) in RPBE. RPBE has no dispersion term, so can put a state that dispersion binds, as it does a large adsorbed molecule, far too high. The methods' agreement is therefore also counted without it."], "members": [{"member": "Si", "note": "Its own record lists a doubt.", "r²SCAN+rVV10": -0.88, "HSE06-D3(BJ)": -0.82, "rev-vdW-DF2": -0.78, "RPBE": -0.85}, {"member": "Si₀.₅Ge₀.₅", "note": "Its own record lists a doubt.", "r²SCAN+rVV10": -0.81, "HSE06-D3(BJ)": -0.8, "rev-vdW-DF2": -0.64, "RPBE": -0.65}], "agreement": {"margin": 0.03, "all methods but RPBE": {"on_each_member's_sign": {"agree": 2, "disagree": 0}, "on_each_pair's_order": {"agree": 0, "disagree": 0, "too_close_to_tell": 1}}, "all methods": {"on_each_member's_sign": {"agree": 2, "disagree": 0}, "on_each_pair's_order": {"agree": 0, "disagree": 0, "too_close_to_tell": 1}}, "HSE06-D3(BJ) against r²SCAN+rVV10": {"on_each_member's_sign": {"agree": 2, "disagree": 0}, "on_each_pair's_order": {"agree": 0, "disagree": 0, "too_close_to_tell": 1}, "mean_difference": 0.035, "mean_absolute_difference_as_percent_of_the_mean_size": 4.1, "mean_absolute_difference_in_changes_between_members_as_percent_of_their_mean_size": 71.4}, "rev-vdW-DF2 against r²SCAN+rVV10": {"on_each_member's_sign": {"agree": 2, "disagree": 0}, "on_each_pair's_order": {"agree": 1, "disagree": 0}, "mean_difference": 0.135, "mean_absolute_difference_as_percent_of_the_mean_size": 16.0, "mean_absolute_difference_in_changes_between_members_as_percent_of_their_mean_size": 100.0}, "RPBE against r²SCAN+rVV10": {"on_each_member's_sign": {"agree": 2, "disagree": 0}, "on_each_pair's_order": {"agree": 1, "disagree": 0}, "mean_difference": 0.095, "mean_absolute_difference_as_percent_of_the_mean_size": 11.2, "mean_absolute_difference_in_changes_between_members_as_percent_of_their_mean_size": 185.7}}}]}